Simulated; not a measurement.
{"formula": "C4H6F4Li2N2O11S4", "space_group": "P-1", "property": "core-level shift in X-ray photoemission", "of": {"line": "S 2p", "reference": "2H-TaS₂, in space group 194"}, "method": {"name": "r²SCAN without spin–orbit coupling, with a core electron taken out of one atom in a supercell of 132 atoms, and the valence electrons relaxed (ΔSCF). Our own script subtracts the reference crystal's result", "program": "VASP 6.6.1, with our DFT code and pydefect 0.10.1 for a charged supercell's images", "known_error": "In our tests on 16 lines of oxides with a gap, 11 shifts were 0.4 to 1.5 eV above the measured ones, by 1.1 on average, and the others, which were Ti's and those of the narrow-gap Bi₂O₂Se, were up to 0.8 below them."}, "notes": ["The hole leaves the supercell charged. The screening part includes a correction of +0.79 eV for its periodic images, with the electrons' permittivity of 2.1 to 2.4 that our DFT code gives in r²SCAN.", "Counted from the valence band's top, as the known error's measurements of such crystals are too, a shift tells as much of that top as of the atom's charge. Counted from the Fermi level, as most spectra are, the line would lie higher by up to that top's real distance from the conduction band. The top is r²SCAN's, whose error differs between kinds of state, so a small shift between two crystals with unlike tops may be the functional's.", "The sites of S are numbered as the structure lists them, and a value without a site is the mean over its atoms.", "A positive shift is a higher binding energy than the reference's. The initial-state part is from the level's depth in the ground state, and the screening part is positive where the hole is screened less well than in the reference. Satellites, vibrations and surfaces are left out.", "The level's depth is from the crystal's own cell, and the screening part from two runs of the supercell with the same settings, with the hole and without. There the hole's atom is a species of its own, and the others may have softer PAW files.", "The reference was calculated at its measured structure.", "The remaining notes are on the crystal's structure and ground state.", "The gap in r²SCAN+rVV10 is typically 20 to 30% too narrow, by our tests."], "caution": "The crystal's structure or ground state is in some doubt; see the notes after the results.", "values": {"binding_energy_from_the_valence_band_top_eV": 167.91, "binding_energy_shift_eV": 7.1, "initial_state_part_eV": 4.36, "screening_part_eV": 2.74, "binding_energy_from_the_valence_band_top_by_site_eV": {"S1": 167.72, "S2": 167.85, "S3": 168.13, "S4": 167.94}, "binding_energy_shift_by_site_eV": {"S1": 6.91, "S2": 7.04, "S3": 7.32, "S4": 7.13}, "initial_state_part_by_site_eV": {"S1": 4.15, "S2": 4.28, "S3": 4.61, "S4": 4.41}, "screening_part_by_site_eV": {"S1": 2.76, "S2": 2.76, "S3": 2.72, "S4": 2.72}, "counted_from": "the valence band's top", "reference_counted_from": "the Fermi level"}, "structure": {"cell": {"a": 7.267, "b": 9.204, "c": 12.681, "alpha": 77.43, "beta": 77.21, "gamma": 73.43}, "sites": [["Li", "2i", 0.0227, 0.5022, 0.3267], ["Li", "2i", 0.3714, 0.4198, 0.8151], ["C", "2i", 0.0577, 0.8658, 0.6526], ["C", "2i", 0.1735, 0.7224, 0.7085], ["C", "2i", 0.3379, 0.729, 0.7642], ["C", "2i", 0.4852, 0.1226, 0.1934], ["N", "2i", 0.14, 0.7555, 0.0115], ["N", "2i", 0.5022, 0.3201, 0.484], ["H", "2i", 0.0175, 0.0599, 0.2865], ["H", "2i", 0.0461, 0.1583, 0.3868], ["H", "2i", 0.154, 0.9279, 0.5934], ["H", "2i", 0.3463, 0.1868, 0.2328], ["H", "2i", 0.488, 0.8284, 0.893], ["H", "2i", 0.4917, 0.0012, 0.2049], ["S", "2i", 0.0739, 0.2484, 0.9906], ["S", "2i", 0.2254, 0.7234, 0.1192], ["S", "2i", 0.291, 0.2979, 0.5021], ["S", "2i", 0.3822, 0.7103, 0.4184], ["O", "2i", 0.0964, 0.2311, 0.1016], ["O", "2i", 0.1641, 0.6092, 0.2051], ["O", "2i", 0.1505, 0.5943, 0.7162], ["O", "2i", 0.1637, 0.3404, 0.5997], ["O", "2i", 0.1457, 0.365, 0.911], ["O", "2i", 0.2076, 0.6607, 0.4588], ["O", "2i", 0.2213, 0.3484, 0.3999], ["O", "2i", 0.3608, 0.8679, 0.754], ["O", "2i", 0.4292, 0.7163, 0.0908], ["O", "2i", 0.4332, 0.6126, 0.8117], ["O", "2i", 0.5031, 0.3257, 0.6841], ["F", "2i", 0.1328, 0.8783, 0.1678], ["F", "2i", 0.201, 0.0932, 0.9505], ["F", "2i", 0.3251, 0.1175, 0.5207], ["F", "2i", 0.3135, 0.8926, 0.3957]], "relaxed_in": "r²SCAN+rVV10", "starting_structure": "a measured one from the Crystallography Open Database"}, "ground_state": {"method": "r²SCAN+rVV10", "program": "our DFT code", "energy_above_hull_meV_per_atom": 274, "magnetic_order": "none"}, "notes_on_the_results": {"notes": ["Where S is bonded to oxygen or fluorine, as here, its line is less sure than usual. In our test of a sulfate, a second code's shift was 0.85 eV smaller than VASP's.", "The remaining notes are on the crystal's structure and ground state.", "The crystal's relaxation moved far from the starting structure.", "Its volume ends 7% smaller than in the measured structure from which it began. The calculation leaves out thermal and zero-point expansion."]}, "run_times": {"this_property": ["Our DFT code, r²SCAN DFPT permittivity and Born charges with their ground state (66 atoms, 18 k-points, further k-points of its own for the field's response): 1.7 min on 16 vCPUs (Intel Xeon).", "pydefect, image-charge correction: 1 s on 4 vCPUs (AMD EPYC).", "Its runs, timed or not, include those on its reference."]}}